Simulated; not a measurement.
{"formula": "AgCoScF6", "space_group": "P-31c", "property": "effective masses", "method": {"name": "r²SCAN+U without spin–orbit coupling or phonons, as the bare bands' conductivity masses, averaged over each edge's carriers at 300 K", "program": "The DFT code and BoltzTraP2 26.3.1"}, "notes": ["A carrier's mass is the harmonic mean over directions.", "The distance to the next band is the least at one k-point, among the states within 0.1 eV of the edge.", "A density-of-states mass is that of one band with both spins which would hold as many carriers.", "The moments are held in their order, which a real crystal may have lost at 300 K. Another order, even of nearly the same energy, can halve or double a heavy mass.", "These masses can depend strongly on the U, and with the same U two codes differed by a quarter in one of our tests. Real carriers in such a crystal may hop as small polarons, which are left out.", "The remaining notes are on the crystal's structure and ground state.", "In our tests on five chlorides and bromides, the gap in r²SCAN with a U was up to 1.5 eV too narrow. We have tested no fluoride, whose gap may be several eV too narrow.", "r²SCAN+U can choose the wrong magnetic order, or give one to a crystal that really has none."], "caution": "Some of these results are doubtful; see the notes after them.", "structure": {"cell": {"a": 5.462, "c": 10.009}, "sites": [["Ag", "2b", 0, 0, 0], ["Co", "2c", "1/3", "2/3", 0.25], ["Sc", "2d", "2/3", "1/3", 0.25], ["F", "12i", 0.0033, 0.3685, 0.6434]], "relaxed_in": "r²SCAN+U (U = 2.3 eV on Co)", "starting_structure": "a calculated one from the Alexandria database"}, "values": {"electron_mass_mₑ": 0.85, "electron_masses_by_direction_mₑ": {"in the ab plane": 0.85, "along c": 0.86}, "electron_density_of_states_mass_mₑ": 0.48, "effective_density_of_conduction_states_at_300_K_per_cm3": 8.3e+18, "conduction_bottom_at": "Γ", "distance_to_the_next_conduction_band_of_its_spin_eV": 1.04, "distance_to_the_conduction_bottom_of_the_other_spin_eV": 0.12, "hole_mass_mₑ": 9.7, "hole_masses_by_direction_mₑ": {"in the ab plane": 17, "along c": 5.3}, "hole_density_of_states_mass_mₑ": 11, "effective_density_of_valence_states_at_300_K_per_cm3": 8.9e+20, "valence_top_at": "M", "distance_to_the_next_valence_band_of_its_spin_eV": 0.0, "distance_to_the_valence_top_of_the_other_spin_eV": 0.06}, "ground_state": {"method": "r²SCAN+U", "program": "dft", "energy_above_hull_meV_per_atom": 54, "magnetic_order": "ferromagnetic", "kind_of_order_is_decided_in_this_method": false}, "notes_on_the_results": {"notes": ["The remaining notes are on the crystal's structure and ground state.", "The magnetic order is undecided, since the lowest states are too close to rank with confidence.", "The gap depends on the order: in r²SCAN+U and on the same k-points, another state, with opposed spins and no net moment, has a gap that is 0.09 eV wider."], "on_the_method": {"known_error": "We have no test on magnets or on bands as narrow as its holes', whose masses depend strongly on the functional and the U, and whose real carriers often hop as small polarons."}}, "run_times": {"this_property": ["r²SCAN+U single point with band energies, 5 runs (18 atoms, 196 k-points, spin-polarised): from 18 s (bands at 35 k-points) to 44 s (bands at 320 k-points) on 16 vCPUs (AMD EPYC), summing to 2.6 min.", "BoltzTraP2, band interpolation and Boltzmann transport (18 atoms, 12 bands, 443 irreducible k-points): 7 s on 4 vCPUs (AMD EPYC).", "Together these used 43 vCPU-minutes."]}}